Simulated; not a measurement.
{"formula": "La2B8O15", "space_group": "P2/c", "property": "band gap under pressure", "method": {"name": "r²SCAN, from cells of slightly less and more volume with the shape and atoms relaxed, at 0 K", "program": "dft", "known_error": "In our tests of r²SCAN on nine mostly stiff crystals without moments, the gap's dE/d ln V was on average 1.0 eV from the measured one and its dE/dP 7 meV per GPa, though a soft crystal's error per GPa can be many times that."}, "notes": ["The remaining notes are on the crystal's structure and ground state.", "The gap in r²SCAN is typically 20 to 30% too narrow, by our tests."], "values": {"gap_slope_with_pressure_meV_per_GPa": 31.3, "gap_slope_with_log_volume_eV": -5.92, "least_direct_gap_slope_with_log_volume_eV": -5.94, "hydrostatic_bulk_modulus_GPa": 189}, "structure": {"cell": {"a": 9.203, "b": 4.221, "c": 12.517, "beta": 116.62}, "sites": [["La", "4g", 0.1444, 0.2339, 0.4475], ["B", "4g", 0.1072, 0.2862, 0.7043], ["B", "4g", 0.2838, 0.2305, 0.2345], ["B", "4g", 0.4048, 0.2823, 0.8733], ["B", "4g", 0.4157, 0.2081, 0.087], ["O", "2e", 0, 0.8467, 0.25], ["O", "4g", 0.0295, 0.2412, 0.5792], ["O", "4g", 0.1418, 0.3788, 0.2355], ["O", "4g", 0.2755, 0.1185, 0.7644], ["O", "4g", 0.2889, 0.2734, 0.123], ["O", "4g", 0.3407, 0.3085, 0.9607], ["O", "4g", 0.4266, 0.3777, 0.3388], ["O", "4g", 0.4454, 0.1277, 0.5916]], "relaxed_in": "r²SCAN", "starting_structure": "a calculated one from the Materials Project"}, "ground_state": {"method": "r²SCAN", "program": "dft", "energy_above_hull_meV_per_atom": 10, "band_gap_eV": 5.19, "magnetic_order": "none"}, "notes_on_the_results": {"notes": ["With 2% less and more volume (steps of 0.02 in ln V), and the shape and atoms relaxed, the pressure changes by +3.95 and −3.62 GPa, which is a bulk modulus of 189 GPa. Each 1% of volume changes a by 0.31%, b by 0.33% and c by 0.35%, and the angles too.", "The r²SCAN gap changes by +116 meV when squeezed and by −121 meV when stretched, so dE/d ln V is −5.92 eV and dE/dP is 31.3 meV per GPa.", "The least direct gap changes by +117 meV when squeezed and by −121 meV when stretched, so its dE/d ln V is −5.94 eV and its dE/dP is 31.4 meV per GPa."]}, "run_times": {"this_property": ["r²SCAN relaxation in a fixed cell, 7 runs (50 atoms, 96 k-points): from 28 s (4 steps) to 56 s (6 steps) on 16 vCPUs (AMD EPYC), summing to 5.2 min.", "r²SCAN single point with band energies, 3 runs (50 atoms, 24 k-points, bands at 30 k-points): 16 to 19 s each on 16 vCPUs (AMD EPYC), summing to 52 s.", "Together these used 96 vCPU-minutes."]}}